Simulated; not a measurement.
{"formula": "Ba2AlSn3", "space_group": "Cm", "property": "plasma frequency and Fermi velocity", "method": {"name": "r²SCAN", "program": "The DFT code and BoltzTraP2 26.3.1", "known_error": "In our tests on 28 metals, its plasma frequencies missed the measured ones by 13% in the median and were mostly too high, most of all in the magnets Fe and FeSn, at 1.7 and 2.6 times the measured."}, "notes": ["BoltzTraP2 interpolated the bands from 295 irreducible k-points. The sums over the Fermi surface are at 300 K, without spin–orbit coupling. The plasma frequency is Drude's, unscreened. All electrons are taken to have one mean free path λ, which isn't calculated. Correlations that make electrons heavier are left out."], "values": {"plasma_frequency_eV": 2.69, "rms_fermi_velocity_1e5_m_per_s": 4.68, "resistivity_times_mean_free_path_1e-16_ohm_m2": 33.1, "lowest_plasma_frequency_eV": 2.39, "highest_plasma_frequency_eV": 2.83, "resistivity_times_mean_free_path_along_best_axis_1e-16_ohm_m2": 29.6, "resistivity_times_mean_free_path_along_worst_axis_1e-16_ohm_m2": 41.7}, "structure": {"cell": {"a": 13.6, "b": 4.664, "c": 8.09, "beta": 126.39}, "sites": [["Ba", "2a", 0, 0, 0], ["Ba", "2a", 0.4943, 0, 0.5012], ["Al", "2a", 0.2094, 0, 0.8815], ["Sn", "2a", 0.2876, 0, 0.6367], ["Sn", "2a", 0.6994, 0, 0.3698], ["Sn", "2a", 0.7792, 0, 0.1043]], "relaxed_in": "r²SCAN", "starting_structure": "a calculated one from the Alexandria database"}, "ground_state": {"method": "r²SCAN", "program": "dft", "energy_above_hull_meV_per_atom": 37, "magnetic_order": "none"}, "notes_on_the_results": {"notes": ["The plasma frequency is 2.83 eV along b, 2.81 at 12° from the normal to the bc plane and 2.39 at 12° from c, with a root mean square of 2.69. On their own k-mesh, these sums have 0.43 states per eV and atom at the Fermi level.", "The resistivity times λ is 29.6 × 10⁻¹⁶ Ω m² at 11° from the normal to the bc plane, 30.4 along b and 41.7 at 11° from c, with a harmonic mean of 33.1."]}, "run_times": {"this_property": ["r²SCAN single point with band energies, 3 runs (6 atoms, 240 k-points): from 11 s (bands at 106 k-points) to 17 s (bands at 320 k-points) on 16 vCPUs (AMD EPYC), summing to 41 s.", "BoltzTraP2, band interpolation and Boltzmann transport, 2 runs (6 atoms, 3 bands): 3 s (106 irreducible k-points) and 3 s (295 irreducible k-points) on 4 vCPUs (Intel Xeon).", "Together these used 11 vCPU-minutes."]}}